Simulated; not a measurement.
{"formula": "Tl4CrSe4", "space_group": "C2/m", "property": "band gap", "method": {"name": "HSE06, without phonons or spin–orbit coupling", "program": "dft", "known_error": "In our tests HSE06 left no gap in two magnets that are measured to have one of about 1 eV or more."}, "notes": ["The calculation keeps the crystal's symmetry, so it could miss a gap that needs orbitals or charges to order, or atoms to pair.", "The remaining notes are on the crystal's structure and ground state.", "r²SCAN+rVV10 can give a metal moments that are too large, or that the real one lacks, and can choose the wrong order."], "values": {"band_gap_eV": 0.0}, "structure": {"cell": {"a": 14.045, "b": 3.982, "c": 9.608, "beta": 118.94}, "sites": [["Tl", "4i", 0.1903, 0, 0.7682], ["Tl", "4i", 0.4193, 0, 0.5863], ["Cr", "2a", 0, 0, 0], ["Se", "4i", 0.1591, 0, 0.2797], ["Se", "4i", 0.4077, 0, 0.0656]], "relaxed_in": "r²SCAN+rVV10", "starting_structure": "a calculated one from the Alexandria database"}, "ground_state": {"method": "r²SCAN+rVV10", "program": "dft", "energy_above_hull_meV_per_atom": 47, "band_gap_eV": 0.0, "band_gap_with_spin_orbit_eV": 0.0, "magnetic_order": "ferromagnetic"}, "notes_on_the_results": {"notes": ["Neither spin has a gap at the Fermi level in HSE06."]}, "run_times": {"this_property": ["HSE06 single point with band energies, 2 runs (9 atoms, 81 k-points, bands at 8 k-points, spin-polarised): 2.0 to 2.4 min each on 16 vCPUs (Intel Xeon).", "PBEsol+U single point, 6 runs (9 atoms, 16 k-points, spin-polarised): 9 to 15 s each on 4 vCPUs (Intel Xeon), summing to 73 s.", "PBEsol+U search for the lowest filling of the orbitals (9 atoms, 16 k-points, spin-polarised, light settings): 12 s on 4 vCPUs (Intel Xeon).", "Together these used 77 vCPU-minutes."]}}